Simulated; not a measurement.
{"formula": "Sc2RhIr", "space_group": "Fm-3m", "property": "orbital make-up of the electronic states", "method": {"name": "r²SCAN, with Löwdin's projections of the states", "program": "our DFT code", "known_error": "In our tests on 61 crystals, our DFT code and VASP agreed within 0.05 eV on a centre and 1 point on a share nine times in ten, but another choice of orbitals often changes a share by 10 to 60% of itself, and typically moves a centre by 0.1 eV, or by 0.3 for an early metal's d and 0.7 for a metal's p."}, "notes": ["Our DFT code projects the states on free atoms' orbitals, made orthogonal by Löwdin's method, and our own script averages over energy, so counts and shares are approximate.", "A shell's centre is the mean energy of the middle 80% of its filled states, over all its element's atoms, and its marks are the means around their 10% and 90% points. Its count includes its share of the bonds, so a formally empty shell has one too.", "Energies are from the Fermi level, and states are counted down to −12 eV, or −17 for Sc 3d. A shell may have gaps between its marks, so its centre is a mean and needn't be a level. Weight in a distant band can pull a mark far out, and the centre too.", "Densities of states are of both spins, and are converged to about 5%, except beside narrow peaks and in dips. Those at the Fermi level are averaged over about 0.1 eV, so beside a steep edge they take in its tail.", "The rest of the states lies in shells that aren't named, such as most elements' outer s, or in no orbital, as between the atoms. Most metals' empty p shells aren't projected on, so their neighbours' counts and shares take in part of that weight.", "The d shell of Sc is wide enough to take in part of the neighbours' states, so its weight in the filled states and at the Fermi level can be too high.", "These states are calculated without spin–orbit coupling, which would split Ir 5d."], "values": {"filled_shells": {"Sc 3d": {"electrons_per_atom": 1.8, "centre_eV": -2.84, "lower_mark_eV": -4.5, "upper_mark_eV": -0.9}, "Rh 4d": {"electrons_per_atom": 8.4, "centre_eV": -2.88, "lower_mark_eV": -4.2, "upper_mark_eV": -1.7}, "Ir 5d": {"electrons_per_atom": 8.1, "centre_eV": -3.08, "lower_mark_eV": -4.3, "upper_mark_eV": -1.8}}, "states_at_the_fermi_level_per_eV_per_atom": 0.27, "mean_states_per_eV_per_atom_in_ranges_from_the_fermi_level": {"−1.5 to 0 eV": 0.37, "−0.3 to 0 eV": 0.21, "0 to 0.3 eV": 0.31, "0 to 1.5 eV": 0.64}, "shares_at_the_fermi_level_percent": {"Rh 4d": 37, "Sc 3d": 26, "Ir 5d": 16, "the rest": 21}, "states_at_the_fermi_level_per_eV_per_atom_of_its_element": {"Sc 3d": 0.14, "Rh 4d": 0.4, "Ir 5d": 0.17}}, "structure": {"cell": {"a": 6.422}, "sites": [["Sc", "8c", 0.25, 0.25, 0.25], ["Rh", "4a", 0, 0, 0], ["Ir", "4b", 0.5, 0.5, 0.5]], "relaxed_in": "r²SCAN", "starting_structure": "a calculated one from the Open Quantum Materials Database"}, "ground_state": {"method": "r²SCAN", "program": "our DFT code", "energy_above_hull_meV_per_atom": 0, "magnetic_order": "none"}, "notes_on_the_results": {"notes": ["Within 1.5 eV of the Fermi level the density of states, per eV and atom and averaged over about 0.1 eV, is highest (1.04) at the upper end of that range. Within 1.5 eV of the Fermi level it is lowest (0.19) at −0.30 eV."]}, "run_times": {"this_property": ["Our DFT code, r²SCAN single point with density of states (4 atoms, 10×10×10 k-mesh, 18×18×18 k-mesh for the density of states): 13 s on 4 vCPUs (AMD EPYC)."]}}